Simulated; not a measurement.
{"formula": "C8H6CdClN3O3S", "space_group": "P2_1", "property": "dielectric response", "method": {"name": "r²SCAN perturbation theory for the field, and r²SCAN+rVV10 finite displacements for the vibrations, at 0 K", "program": "dft"}, "notes": ["Harmonic stretches of bonds to H lie several per cent above the real ones.", "Any group that turns in the real crystal, and would add to the static permittivity, is held here in one orientation.", "The indices and the reflectance, at normal incidence, hold well below the gap and above the vibrations, and the polarisability is by Clausius and Mossotti's relation. A single permittivity is a mean over directions, and the single index and the reflectance follow from the mean electronic permittivity. The principal indices are listed lowest first, and the birefringence is their spread.", "Tensors have x along a and y in the plane of a and b, and a Born tensor is that of the atom at its site's listed position, with a row for each direction of the field. An element's sites are numbered in the structure's order.", "The listed frequencies are harmonic, at Γ and transverse, with each degenerate set given once. Stability away from Γ wasn't calculated.", "The static permittivity is for a cell that keeps its shape, so it leaves out any part from a piezoelectric strain.", "The remaining notes are on the crystal's structure and ground state.", "The gap in r²SCAN+rVV10 is typically 20 to 30% too narrow, by our tests."], "values": {"static_permittivity": 4.48, "electronic_permittivity": 2.94, "ionic_permittivity": 1.55, "refractive_index": 1.71, "principal_refractive_indices": [1.639, 1.645, 1.849], "birefringence": 0.21, "reflectance_below_the_gap": 0.069, "electronic_polarisability_Å3_per_formula_unit": 24.3, "static_permittivity_tensor": [[4.11, 0, 0.29], [0, 4.7, 0], [0.29, 0, 4.64]], "electronic_permittivity_tensor": [[3.01, 0, 0.35], [0, 2.69, 0], [0.35, 0, 3.12]], "born_charges_e": [{"site": "Cd", "mean": 2.59, "tensor": [[2.33, -0.17, 0.23], [-0.04, 2.67, 0.17], [0.06, -0.09, 2.78]]}, {"site": "C1", "mean": -0.09, "tensor": [[-0.01, 0.04, 0.12], [0.11, -0.09, 0.03], [-0.2, -0.07, -0.17]]}, {"site": "C2", "mean": -0.27, "tensor": [[-0.3, -0.11, -0.1], [-0.04, -0.25, -0.03], [-0.08, -0.09, -0.26]]}, {"site": "C3", "mean": -0.12, "tensor": [[-0.19, 0.02, -0.18], [0.04, -0.07, 0.02], [-0.07, -0.01, -0.09]]}, {"site": "C4", "mean": -0.14, "tensor": [[-0.13, -0.05, -0.23], [0.04, -0.17, 0.08], [-0.01, 0, -0.12]]}, {"site": "C5", "mean": 0.5, "tensor": [[0.7, -0.02, 0.42], [-0.03, -0.01, 0.05], [0.55, 0.04, 0.81]]}, {"site": "C6", "mean": -0.13, "tensor": [[-0.05, -0.08, 0.01], [-0.03, -0.13, -0.05], [-0.11, 0.01, -0.2]]}, {"site": "C7", "mean": 0.36, "tensor": [[0.62, 0.31, 0.23], [0.13, 0.14, 0.22], [0.43, 0.34, 0.32]]}, {"site": "C8", "mean": 0.37, "tensor": [[0.45, -0.38, 0.29], [-0.17, 0.11, -0.26], [0.2, -0.39, 0.54]]}, {"site": "O1", "mean": -1.56, "tensor": [[-1.04, -0.15, 0.14], [-0.28, -1.75, 0.65], [0.35, 0.72, -1.9]]}, {"site": "O2", "mean": -1.58, "tensor": [[-1.04, 0.19, 0.07], [0.24, -1.86, -0.62], [0.26, -0.84, -1.85]]}, {"site": "O3", "mean": -1.48, "tensor": [[-2.26, 0.14, 0.19], [0, -1.11, 0.04], [0.07, -0.06, -1.06]]}, {"site": "N1", "mean": -0.65, "tensor": [[-0.82, -0.21, -0.35], [0.03, -0.46, 0.01], [-0.5, -0.24, -0.66]]}, {"site": "N2", "mean": -0.66, "tensor": [[-0.75, 0.26, -0.43], [0.03, -0.42, -0.02], [-0.35, 0.26, -0.81]]}, {"site": "N3", "mean": -0.56, "tensor": [[-0.72, -0.01, -0.49], [0.03, -0.28, -0.05], [-0.58, -0.09, -0.69]]}, {"site": "H1", "mean": 0.17, "tensor": [[0.12, 0.01, -0.01], [0.01, 0.25, -0.01], [0.03, -0.02, 0.14]]}, {"site": "H2", "mean": 0.1, "tensor": [[0, -0.09, 0.01], [-0.06, 0.18, 0.01], [0.02, 0.02, 0.11]]}, {"site": "H3", "mean": 0.17, "tensor": [[0.18, 0.03, 0.02], [0.02, 0.19, -0.04], [-0.01, -0.03, 0.13]]}, {"site": "H4", "mean": 0.3, "tensor": [[0.29, -0.13, 0.02], [-0.08, 0.41, -0.04], [-0.04, -0.03, 0.21]]}, {"site": "H5", "mean": 0.32, "tensor": [[0.28, 0.18, 0.03], [0.09, 0.46, 0.08], [-0.02, 0.04, 0.21]]}, {"site": "H6", "mean": 0.13, "tensor": [[0.06, -0.09, -0.12], [-0.06, 0.17, 0.01], [-0.09, 0.02, 0.15]]}, {"site": "S", "mean": 3.31, "tensor": [[3.28, -0.16, 0.19], [0.04, 3.31, -0.11], [0.1, 0.14, 3.33]]}, {"site": "Cl", "mean": -1.06, "tensor": [[-1.01, -0.02, -0.06], [0.04, -1.3, -0.03], [-0.02, 0.02, -0.89]]}], "infrared_active_frequencies_cm-1": [56, 59, 65, 71, 78, 82, 95, 96, 98, 101, 103, 108, 114, 116, 128, 132, 135, 136, 139, 145, 149, 159, 159, 168, 179, 185, 190, 193, 203, 206, 228, 239, 247, 268, 280, 294, 295, 366, 369, 416, 416, 424, 424, 441, 442, 459, 461, 525, 527, 550, 551, 577, 583, 624, 625, 636, 640, 683, 686, 687, 688, 743, 745, 763, 765, 850, 850, 854, 858, 890, 891, 918, 920, 978, 978, 983, 984, 1000, 1000, 1017, 1017, 1029, 1029, 1051, 1053, 1075, 1075, 1120, 1121, 1121, 1126, 1132, 1134, 1174, 1178, 1188, 1188, 1225, 1225, 1234, 1235, 1259, 1262, 1309, 1309, 1327, 1328, 1370, 1370, 1397, 1398, 1429, 1430, 1497, 1497, 1518, 1519, 1553, 1553, 1616, 1616, 1627, 1627, 3185, 3185, 3192, 3192, 3200, 3200, 3203, 3203, 3213, 3213, 3218, 3219], "permittivity_that_each_adds": [0.01, 0.0, 0.06, 0.01, 0.01, 0.01, 0.02, 0.04, 0.01, 0.05, 0.13, 0.12, 0.06, 0.08, 0.02, 0.01, 0.01, 0.02, 0.06, 0.07, 0.0, 0.04, 0.01, 0.11, 0.04, 0.06, 0.08, 0.0, 0.0, 0.02, 0.04, 0.02, 0.03, 0.0, 0.01, 0.0, 0.0, 0.0, 0.0, 0.0, 0.0, 0.0, 0.01, 0.01, 0.0, 0.01, 0.0, 0.0, 0.0, 0.01, 0.0, 0.03, 0.0, 0.0, 0.03, 0.0, 0.0, 0.01, 0.0, 0.0, 0.0, 0.0, 0.0, 0.0, 0.01, 0.0, 0.01, 0.0, 0.0, 0.0, 0.0, 0.0, 0.0, 0.0, 0.0, 0.0, 0.0, 0.0, 0.0, 0.0, 0.0, 0.0, 0.02, 0.0, 0.0, 0.01, 0.0, 0.0, 0.0, 0.0, 0.0, 0.01, 0.0, 0.03, 0.0, 0.0, 0.0, 0.0, 0.0, 0.02, 0.0, 0.01, 0.0, 0.0, 0.0, 0.0, 0.0, 0.0, 0.0, 0.0, 0.0, 0.0, 0.0, 0.0, 0.0, 0.0, 0.0, 0.01, 0.0, 0.0, 0.0, 0.0, 0.0, 0.0, 0.0, 0.0, 0.0, 0.0, 0.0, 0.0, 0.0, 0.0, 0.0, 0.0, 0.0], "other_optical_frequencies_cm-1": [], "highest_polar_longitudinal_frequency_cm-1": 3219}, "structure": {"cell": {"a": 6.55, "b": 7.757, "c": 10.353, "beta": 99.32}, "sites": [["Cd", "2a", 0.0141, 0.0004, 0.4935], ["C", "2a", 0.0299, 0.7918, 0.9763], ["C", "2a", 0.0219, 0.247, 0.903], ["C", "2a", 0.12, 0.2872, 0.1352], ["C", "2a", 0.2216, 0.1964, 0.8919], ["C", "2a", 0.3192, 0.2371, 0.1228], ["C", "2a", 0.3714, 0.1898, 0.0029], ["C", "2a", 0.3964, 0.6041, 0.7204], ["C", "2a", 0.4344, 0.8801, 0.7006], ["O", "2a", 0.1212, 0.6124, 0.3226], ["O", "2a", 0.1305, 0.926, 0.3008], ["O", "2a", 0.3654, 0.7471, 0.1996], ["N", "2a", 0.2447, 0.6598, 0.6324], ["N", "2a", 0.2676, 0.834, 0.6203], ["N", "2a", 0.4815, 0.2391, 0.2333], ["H", "2a", 0.0849, 0.3222, 0.2303], ["H", "2a", 0.1864, 0.8317, 0.97], ["H", "2a", 0.2605, 0.1658, 0.7968], ["H", "2a", 0.4281, 0.4719, 0.7501], ["H", "2a", 0.4983, 1.0087, 0.7141], ["H", "2a", 0.4717, 0.6528, 0.0049], ["S", "2a", 0.1647, 0.7585, 0.2416], ["Cl", "2a", 0.2594, 0.2591, 0.5162]], "relaxed_in": "r²SCAN+rVV10", "starting_structure": "a measured one from the Crystallography Open Database"}, "ground_state": {"method": "r²SCAN+rVV10", "program": "dft", "energy_above_hull_meV_per_atom": 251, "magnetic_order": "none"}, "notes_on_the_results": {"notes": ["Light that passes straight through the layers has indices of 1.639 and 1.833, which differ by 0.194.", "For a field straight across the layers the static permittivity is 3.98. Of the 1.55 that the ions add to the mean permittivity, 0.13 comes from the vibration at 103 cm⁻¹ (kinetic energy 37% Cd, 19% O, 18% C, 12% N and 11% S). The polar vibrations' mean frequency, weighted by what each adds and taken over inverse squares, is 140 cm⁻¹. That leaves out those under 71 cm⁻¹, which together add only 0.07.", "The lowest optical vibration's kinetic energy is 57% Cd, 15% C and 14% O, and the highest one's 90% H."], "on_the_method": {"known_error": "In our tests against measurements, in r²SCAN, electronic permittivities of main-group and closed-shell compounds were typically 4% too high (65 crystals), and static ones under 20 were 4% off (85, mostly measured at room temperature), but no tested crystal was molecular or hydrogen-bonded."}}, "run_times": {"this_property": ["r²SCAN+rVV10 finite-difference Γ-point phonons with their ground state (46 atoms, 24 k-points): 26 min on 16 vCPUs (Intel Xeon).", "r²SCAN DFPT permittivity and Born charges with their ground state (46 atoms, 24 k-points, further k-points of its own for the field's response): 65 s on 16 vCPUs (Intel Xeon).", "Together these used 7.2 vCPU-hours."]}}